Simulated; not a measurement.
{"formula": "Tl2Pb2NpO6", "space_group": "C2/m", "property": "refractive index and optical absorption", "method": {"name": "r²SCAN by independent particles, moved to HSE06's gap, without excitons, local fields, phonons or spin–orbit coupling", "program": "dft", "known_error": "We have no test on magnets, and in our tests on 54 other crystals with direct gaps over 1.2 eV, it missed the refractive index measured below the gap by 3% on average."}, "notes": ["Spin–orbit coupling, which is left out, splits a partly filled f shell, and may change the gap and this spectrum markedly.", "The onsets share the error of HSE06's gap. We have no test on such magnets, and in our tests on four magnetic dioxides of actinides HSE06 missed the measured gap by 0.3 eV on average.", "The remaining notes are on the crystal's structure and ground state.", "A partly filled 5f shell has several states in r²SCAN, and a calculation can end in one that is up to 0.1 eV per atom above the lowest, with another gap and another ranking of the magnetic orders.", "The ground state's moments on neptunium are the spins alone, without the orbital moments that spin–orbit coupling brings. The real moments on neptunium, and their order, may be quite different, or they may vanish.", "r²SCAN puts the filled 5f levels of neptunium too high and the empty ones too low, so the real gap may be much wider than r²SCAN's, as it was by 1.5 to 2 eV in our tests of three dioxides.", "With spin–orbit coupling a gap in r²SCAN is usually too narrow, so it needn't be nearer the real one than the gap without.", "r²SCAN can choose the wrong magnetic order, or give one to a crystal that really has none."], "caution": "The crystal's structure or ground state is in some doubt; see the notes after the results.", "values": {"refractive_index_at_long_wavelengths": 2.29, "electronic_permittivity": 5.24, "refractive_index_at_589_nm": 2.41, "refractive_index_at_589_nm_by_polarisation": {"at 42° from c": 2.31, "at 28° from a": 2.45, "along b": 2.46}, "birefringence_at_long_wavelengths": 0.126, "birefringence_at_589_nm": 0.148, "abbe_number": 14, "onset_of_direct_absorption_at_1_per_μm_eV": 3.48, "onset_above_band_gap_eV": 0.62, "onset_of_direct_absorption_at_10_per_μm_eV": 3.8, "direct_absorption_at_589_nm_per_μm": 0, "efficiency_of_an_ideal_solar_cell_0.5_μm_thick_by_direct_absorption_percent": 2.4}, "structure": {"cell": {"a": 6.695, "b": 10.413, "c": 6.594, "beta": 104.44}, "sites": [["Tl", "4g", 0, 0.1773, 0], ["Pb", "4h", 0, 0.3309, 0.5], ["Np", "2c", 0, 0, 0.5], ["O", "4i", 0.1594, 0, 0.2811], ["O", "8j", 0.1864, 0.1521, 0.6592]], "relaxed_in": "r²SCAN", "starting_structure": "a calculated one from the Alexandria database"}, "ground_state": {"method": "r²SCAN", "program": "dft", "energy_above_hull_meV_per_atom": 68, "magnetic_order": "ferromagnetic", "kind_of_order_is_decided_in_this_method": false}, "notes_on_the_results": {"notes": ["Every transition is moved up by 0.83 eV, which makes the least direct gap 2.86 eV, as in HSE06. That is also its band gap.", "The transition across r²SCAN's least direct gap, at Γ, is forbidden or nearly so: its Kane energy 2|p|²/m is under 0.01 eV. The first transition at that point whose mean Kane energy is 1 eV or more lies 1.01 eV higher.", "Direct absorption that is under 1 per μm, but can still matter in a thick piece, begins at the least direct gap of 2.86 eV.", "Some polarisation reaches 1 per μm at 3.04 eV, and at 3.64 eV all of them do, a spread of 0.59 eV. The first polarisation lies at 35° from a and the last nearly perpendicular to the ab plane, 59° apart. In between, the strongest absorption falls back to 0.73 per μm, at 3.20 eV.", "Up to 10 eV, the mean ε₂, smoothed by 0.1 eV, has a peak of 6.7 at 5.7 eV.", "Sunlight (AM1.5G) offers 2.7 mA/cm² above the band gap of 2.86 eV, of which a film 500 nm thick on a mirror, with no reflection at its front, absorbs 1.0. With only the radiative loss of a perfect absorber with that gap, a film's efficiency would be 2.4%.", "In a magnet one shift for all transitions is crude, and those within an ion's own shell, which colour many such crystals, are missing. With Tl, Pb and Np, spin–orbit coupling could lower the edge by anything from almost nothing to about 1.2 eV, and no value from this spectrum is corrected for that. If p, d or f levels of Tl, Pb and Np form a band edge, spin–orbit coupling mixes them, which can brighten a weak or forbidden transition, though not one that parity forbids, and can shrink the spread between polarisations. r²SCAN misplaces the f levels of Np, so the transitions from or to them are unreliable.", "The remaining notes are on the crystal's structure and ground state.", "The magnetic order is undecided, since the lowest states are too close to rank with confidence.", "The gap depends on the order: in r²SCAN and on the same k-points, another state, with opposed spins and no net moment, has a gap that is 0.09 eV wider."]}, "run_times": {"this_property": ["HSE06 single point with band energies, 2 runs (11 atoms, 30 k-points, bands at 6 k-points, spin-polarised): 89 s to 4.3 min each on 16 vCPUs.", "PBEsol+U single point, 2 runs (11 atoms, 18 k-points, spin-polarised): 16 to 19 s each on 4 vCPUs (Intel Xeon).", "PBEsol+U search for the lowest filling of the orbitals (11 atoms, 18 k-points, spin-polarised, light settings): 2.9 min on 4 vCPUs (Intel Xeon).", "r²SCAN single point with independent-particle optics, 2 runs (11 atoms, 192 k-points, spin-polarised): 18 s (1 k-point for the optics, 31 empty bands) and 4.3 min (56 empty bands, k·p interpolation between the k-points) on 16 vCPUs.", "Together these used 3.0 vCPU-hours."]}}